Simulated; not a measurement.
{"formula": "Hf2ZrGa2", "space_group": "P4/mbm", "property": "Bader charges", "method": {"name": "r²SCAN, with Bader's analysis of the density", "program": "our DFT code", "known_error": "In our tests on over 100 crystals, our DFT code's and VASP's mean charges of an element differed by 0.01 e in the median, and by about 0.3 e at most, in perchlorates, where our DFT code's match a calculation with all the electrons."}, "notes": ["A Bader charge is not an oxidation state: in a salt it's usually smaller, and in an alloy it also counts how the atoms share the space.", "Our own script averages the atoms' charges, and gives any maximum of the density on a bond between two like atoms of a non-metal or metalloid to those atoms.", "Electrons between the atoms, as in an electride, count as an atom's unless the density has a maximum there.", "The values leave out spin–orbit coupling."], "caution": "The crystal's structure or ground state is in some doubt; see the notes after the results.", "values": {"mean_charges_e": {"Hf": 1.1, "Zr": 0.93, "Ga": -1.56}, "mean_basin_volumes_Å3": {"Hf": 17.4, "Zr": 18.3, "Ga": 21.9}}, "structure": {"cell": {"a": 7.278, "c": 3.666}, "sites": [["Hf", "4g", 0.177, 0.677, 0], ["Zr", "2b", 0, 0, 0.5], ["Ga", "4h", 0.3778, 0.8778, 0.5]], "relaxed_in": "r²SCAN", "starting_structure": "a calculated one from the Alexandria database"}, "ground_state": {"method": "r²SCAN", "program": "our DFT code", "energy_above_hull_meV_per_atom": 38, "magnetic_order": "antiferromagnetic"}, "notes_on_the_results": {"notes": ["The remaining notes are on the crystal's structure and ground state.", "DFT often gives a metal weak moments that the real one lacks, so this one's may not be real."]}, "run_times": {"this_property": ["Our DFT code, r²SCAN single point with Bader charges (20 atoms, 250 k-points, spin-polarised): 81 s on 16 vCPUs (AMD EPYC)."]}}